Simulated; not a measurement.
{"formula": "VPt", "space_group": "Pmma", "property": "pair of antisites", "of": {"defect": "Pt and V on each other's sites", "charge": 0}, "method": {"name": "r²SCAN supercell, relaxed in a fixed cell", "program": "dft", "known_error": "It wasn't checked against measurement; in seven tests a larger cell changed it by up to 0.34 eV, and may change it by more where the two atoms aren't neighbours or leave their sites."}, "notes": ["Two nearby atoms of unlike elements, from among Pt and V, were exchanged in an antiferromagnetic supercell of 48 atoms that repeats every 9.4 Å, and all atoms were relaxed in the fixed cell.", "The values leave out spin–orbit coupling.", "The remaining notes are on the crystal's structure and ground state.", "r²SCAN can give a metal moments that are too large, or that the real one lacks, and can choose the wrong order."], "values": {"energy_to_exchange_two_nearby_atoms_eV": 2.01}, "structure": {"cell": {"a": 4.456, "b": 2.699, "c": 4.769}, "sites": [["V", "2e", 0.25, 0, 0.1725], ["Pt", "2f", 0.25, 0.5, 0.6766]], "relaxed_in": "r²SCAN", "starting_structure": "a calculated one from the Materials Project"}, "ground_state": {"method": "r²SCAN", "program": "dft", "energy_above_hull_meV_per_atom": 0, "magnetic_order": "antiferromagnetic"}, "notes_on_the_results": {"notes": ["The cheapest pair is Pt–V (2.70 Å), whose exchange takes 2.01 eV.", "The mean distance to the atoms that were nearest to each site goes from 2.73 to 2.73 Å with V on Pt's site (7 V and 5 Pt, which end at 2.61 to 2.79 Å) and from 2.73 to 2.74 Å with Pt on V's site (5 V and 7 Pt, which end at 2.61 to 2.81 Å).", "The exchanged atoms' moments: V +1.7 μB, against +1.4 on its own site. Each is counted in a sphere whose size follows the atom's shortest bond, so part of a change can come from that. It has a net moment of 0.81 μB.", "A learned potential (PET-OMat) gave DFT its first guesses, and found no other low minimum by pushing the atoms around this pair, leaving aside any in which it goes back. Also relaxed: Pt–V (2.72 Å), 0.02 eV higher; Pt–V (2.76 Å), 0.08 eV higher."]}, "run_times": {"this_property": ["The learned potential PET-OMat, relaxations of a supercell with an antisite pair (48 atoms, 3 defect positions): 16 s on 16 vCPUs (AMD EPYC).", "r²SCAN relaxation in a fixed cell, 4 runs (48 atoms, 24 k-points, spin-polarised): from 99 s (4 steps) to 2.9 min (5 steps) on 16 vCPUs (AMD EPYC), summing to 10 min.", "r²SCAN single point, 10 runs (spin-polarised): from 30 s (8 atoms, 1,296 k-points) to 3.0 min (48 atoms, 24 k-points) on 16 vCPUs (AMD EPYC), summing to 17 min.", "r²SCAN single point (8 atoms, 144 k-points, spin-polarised): 44 s on 4 vCPUs (AMD EPYC).", "r²SCAN single point, 3 runs (48 atoms, 6×6×6 k-mesh, spin-polarised): 6.2 to 13 min each on 32 vCPUs, summing to 27 min.", "Together these used 22 vCPU-hours.", "Its runs, timed or not, include those on the perfect crystal."]}}